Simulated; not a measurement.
{"subject": "A step of wet etching: the Si–C bond of Si(OH)₃–CH(SiH₃)₂, attacked in water by HF₂⁻, with 3 further water molecules", "context": "The cluster is a free molecule that stands for one site of SiC or SiCO, with no lattice to hold it. The etchant is met in buffered and dilute HF. Clusters and etchants are crossed systematically, so this needn't be a workable etch, and one step's rate isn't a film's etch rate.", "cluster_smiles": "O[Si:1](O)(O)[CH:2]([SiH3])[SiH3]", "etchant_smiles": "[F-:3].F", "numbered_atoms": "1 is the centre, 2 leaves it, and 3 or an atom like it attacks. Protons on N, O, S and halogens are free to move, so the names are of the starting forms.", "total_charge": -1, "method": {"search": "A learned potential (OrbMol-v2), with a correction for the solvent that we fitted to DFT, searched at random for the complexes, intermediates and saddles, with protons passing directly or by way of the other molecules. It kept only paths on which the named etchant breaks the named bond, though a water may bind the centre too, and which leave the cluster's other bonds whole. So an attack by another of the molecules, on another bond or on a capping group may be faster. Most of that search ran on a quicker network that we taught to copy the potential, which then refined the lowest. All structures are closed shells, so no path by way of radicals, or of the solid's own electrons and holes, was searched.", "structures_and_vibrations": "B3LYP-D4 in PySCF, in a C-PCM continuum of water with SMD's radii (but at least 2 Å for metals), then converged the lowest candidates, followed each saddle downhill to both its ends by relaxations in short steps, and gave the vibrations, by differences of its forces. Its basis is def2-SVP on H to F, and def2-TZVP on heavier atoms without the main groups' f functions, with diffuse functions on N, chalcogens and halogens. Every structure, vibration and energy here is from DFT or beyond. ", "energies": "Final energies are single points by PySCF, in the def2-TZVPD basis with density fitting, in SMD's continuum of water at 25 °C, with SMD18's radii for Br and I and at least 2 Å for each metal. Elements past Kr have def2's scalar-relativistic core potentials, and there is no other relativity, no spin–orbit coupling and no counterpoise correction. The second continuum is C-PCM, with 1.2 times the van der Waals radii (1.32 Å for H, and at least 2.4 Å for metals) and no surface tensions. The values in a vacuum are on the same structures. There most ions with two or more negative charges don't bind their last electrons, which only the basis holds in. CCSD(T) is a composite estimate of its basis limit in a vacuum, with ωB97M-V's solvation energy added: Hartree–Fock in quadruple zeta, MP2's correlation extrapolated from triple and quadruple zeta (both by PySCF), and Psi4's DLPNO-CCSD(T) less its local MP2 in triple zeta, with its normal cut-offs, but for a tight one on pairs and looser ones on triples. The bases are jun-cc-pV(n+d)Z for H, B to F and Al to Cl, cc-pwCVnZ for the d block, and aug-cc-pwCVnZ less its highest diffuse shell for the heavier p block, with core potentials from Cu on. The d block's outer cores and the heavier p block's d shells are correlated, and other cores are frozen. On 14 small reactions of ours, the local approximation was 0.014 eV (0.6% of their mean size) from canonical CCSD(T) on average, and at most 0.04 eV (3%), and bound every complex a little too weakly.", "charges_and_bond_orders": "Charges, Wiberg's bond orders (both in intrinsic atomic orbitals) and frontier levels are ωB97M-V's in SMD. Atoms are numbered by their lines in that point's own structure, and angles are in degrees.", "free_energies": "A free energy adds to each method's energy the zero-point and thermal terms of a rigid rotor and harmonic oscillator, with Grimme's free-rotor entropy for soft modes, at 1 mol/L. Each state is the lowest arrangement that was found for it, with no symmetry number or entropy of conformers, so values are for one bond. Changes of conformer and of hydrogen bonds, the moves of protons away from an intermediate's centre or within the reactants' and products' complexes, and a metal's uptake of water are all taken to be fast.", "barriers_and_rates": "The barrier is the largest rise in free energy along the path, from the separate reactants, their complex, or any intermediate that is reached before that rise's top. B3LYP-D4, with estimated thermal terms, judges which minima off the path are so reached. But where such a minimum seemed deep enough to raise the barrier, and its way in lay within about 30 kJ/mol of that top, ωB97M-V at 25 °C settles it for all methods. Every method's barrier is along the path that is lowest by ωB97M-V, which needn't be its own lowest. Rates are Eyring's, with no tunnelling or recrossing. The continuum is that of pure water at 25 °C at every temperature, which is a rough stand-in for a hot or concentrated bath, and its own entropy is counted in the energy. Bringing molecules together costs a gas's entropy here, so a barrier from the separate reactants probably grows too fast with temperature, by roughly 15 kJ/mol in 100 K, and these rates give no reliable activation energy."}, "known_errors": "These calculations missed their check against measurements, in every method. On 31 measured rates of molecules in water, ωB97M-V's barriers are 13 kJ/mol (17%) off on average, which is over a hundredfold in rate. It orders 49 of 53 clearly different pairs of molecules' rates rightly, but its differences are about as far off as the measured ones are large. Against 19 etch rates of Si, Ge and their compounds, each taken as one site's barrier, it's 27 kJ/mol (30%) off, and orders only 16 of 21 clear pairs rightly, so it doesn't predict selectivities. Its 22 activation energies are 30 kJ/mol (51%) too low on average. No molecule tested an oxidation, fluoride's attack on Si, or any bond of Si or Ge but Si–O, and nothing tested HfO₂, ZrO₂, a low-k film or any III–V compound but AlN. In our own tests, three new searches in place of the one, with an earlier and less thorough way of following them up, moved 102 barriers by 4 kJ/mol (6%) on average, 13 of them by over 10, and by at most 26. Converging and vibrating the structures again in a triple-zeta basis on every atom moved 21 smaller cases' barriers by 1.2 kJ/mol (1.4%) on average, and by at most 4. The forces leave out the grid's response. Adding it, on a finer grid, moved 34 structures' free energies by 0.3 kJ/mol on average (0.4% of a typical barrier), and by at most 3.", "separate_reactants": {"about": "The zero of every level is the cluster alone at 1 mol/L, and the etchant together with its waters at 1 mol/L, each in the continuum. The etchant's waters are arranged as in a further search, for forms with fewer hydrogen bonds, whose softer vibrations lower the free energy. ", "cluster": {"centre": "Si2", "centre's_charge": 1.85, "centre's_neighbours": [{"atoms": "Si2–C5", "group": "CH(Si)(Si), which leaves", "length_ang": 1.846, "bond_order": 0.76, "charge": -1.31}, {"atoms": "Si2–O1", "group": "OH", "length_ang": 1.649, "bond_order": 0.75, "charge": -0.91, "hydrogen_bonds_accepted": 0, "angle_from_the_leaving_atom": 114}, {"atoms": "Si2–O3", "group": "OH", "length_ang": 1.648, "bond_order": 0.74, "charge": -0.91, "hydrogen_bonds_accepted": 0, "angle_from_the_leaving_atom": 106}, {"atoms": "Si2–O4", "group": "OH", "length_ang": 1.643, "bond_order": 0.76, "charge": -0.91, "hydrogen_bonds_accepted": 0, "angle_from_the_leaving_atom": 108}], "highest_filled_eV": -10.795, "lowest_empty_eV": 0.72}, "etchant_with_its_waters": {"molecules": "HF₂⁻ + 3 H₂O", "highest_filled_eV": -11.33, "imaginary_modes_counted_as_real_per_cm": ["52i"]}}, "mechanism": "associative: the centre takes a new group, and the bond breaks afterwards", "lowest_path_found": [{"point": "the reactants' complex", "molecules": "Si₃CH₁₀O₃ + HF₂⁻ + 3 H₂O", "free_energy_at_25_C_kJ_per_mol": {"ωB97M-V": 19.2, "PBE0-D3(BJ)": 12.7, "r²SCAN-D4": 7.7, "LC-ωPBE-D3(BJ)": 24.7, "ωB97M-V in C-PCM": 10.9}, "energy_without_thermal_terms_by_ωB97M-V_kJ_per_mol": -61.8, "centre": "Si2", "centre's_charge": 1.81, "centre's_neighbours": [{"atoms": "Si2–C5", "group": "CH(Si)(Si), which leaves", "length_ang": 1.855, "bond_order": 0.76, "charge": -1.3}, {"atoms": "Si2–O1", "group": "OH", "length_ang": 1.644, "bond_order": 0.77, "charge": -0.94, "hydrogen_bonds_accepted": 0, "angle_from_the_leaving_atom": 109}, {"atoms": "Si2–O3", "group": "OH", "length_ang": 1.646, "bond_order": 0.76, "charge": -0.94, "hydrogen_bonds_accepted": 0, "angle_from_the_leaving_atom": 108}, {"atoms": "Si2–O4", "group": "OH", "length_ang": 1.644, "bond_order": 0.75, "charge": -0.94, "hydrogen_bonds_accepted": 0, "angle_from_the_leaving_atom": 107}]}, {"point": "saddle 1", "what": "Between the two ends of its descents, Si2–F8 forms.", "unstable_mode_per_cm": "118i", "that_mode_mostly_changes": ["Si2–F8"], "free_energy_at_25_C_kJ_per_mol": {"ωB97M-V": 61.8, "PBE0-D3(BJ)": 67.4, "r²SCAN-D4": 57.0, "LC-ωPBE-D3(BJ)": 70.4, "ωB97M-V in C-PCM": 62.6}, "energy_without_thermal_terms_by_ωB97M-V_kJ_per_mol": -18.3, "centre": "Si2", "centre's_charge": 1.82, "centre's_neighbours": [{"atoms": "Si2–C5", "group": "CH(Si)(Si), which leaves", "length_ang": 1.867, "bond_order": 0.73, "charge": -1.3}, {"atoms": "Si2–O1", "group": "OH", "length_ang": 1.668, "bond_order": 0.69, "charge": -0.84, "hydrogen_bonds_accepted": 1, "angle_from_the_leaving_atom": 116}, {"atoms": "Si2–O3", "group": "OH", "length_ang": 1.659, "bond_order": 0.73, "charge": -0.91, "hydrogen_bonds_accepted": 0, "angle_from_the_leaving_atom": 120}, {"atoms": "Si2–O4", "group": "OH", "length_ang": 1.69, "bond_order": 0.66, "charge": -0.94, "hydrogen_bonds_accepted": 0, "angle_from_the_leaving_atom": 103}, {"atoms": "Si2–F8", "group": "F", "length_ang": 2.229, "bond_order": 0.19, "charge": -0.65, "hydrogen_bonds_accepted": 2, "angle_from_the_leaving_atom": 83}]}, {"point": "intermediate 1", "what": "an adduct", "molecules": "Si₃CH₁₀O₃F⁻ + HF + 3 H₂O", "free_energy_at_25_C_kJ_per_mol": {"ωB97M-V": 44.9, "PBE0-D3(BJ)": 48.0, "r²SCAN-D4": 35.9, "LC-ωPBE-D3(BJ)": 54.0, "ωB97M-V in C-PCM": 42.3}, "energy_without_thermal_terms_by_ωB97M-V_kJ_per_mol": -44.9, "centre": "Si2", "centre's_charge": 1.8, "centre's_neighbours": [{"atoms": "Si2–C5", "group": "CH(Si)(Si), which leaves", "length_ang": 1.883, "bond_order": 0.72, "charge": -1.28}, {"atoms": "Si2–O1", "group": "OH", "length_ang": 1.689, "bond_order": 0.69, "charge": -0.88, "hydrogen_bonds_accepted": 1, "angle_from_the_leaving_atom": 121}, {"atoms": "Si2–O3", "group": "OH", "length_ang": 1.818, "bond_order": 0.49, "charge": -0.82, "hydrogen_bonds_accepted": 1, "angle_from_the_leaving_atom": 94}, {"atoms": "Si2–O4", "group": "OH", "length_ang": 1.69, "bond_order": 0.69, "charge": -0.88, "hydrogen_bonds_accepted": 1, "angle_from_the_leaving_atom": 119}, {"atoms": "Si2–F8", "group": "F", "length_ang": 1.76, "bond_order": 0.44, "charge": -0.62, "hydrogen_bonds_accepted": 1, "angle_from_the_leaving_atom": 91}]}, {"point": "saddle 2", "what": "Between the two ends of its descents, Si2–C5 breaks and H13 moves from O1 to C5.", "unstable_mode_per_cm": "189i", "that_mode_mostly_changes": ["C5–H13", "Si2–C5"], "free_energy_at_25_C_kJ_per_mol": {"ωB97M-V": 127.8, "PBE0-D3(BJ)": 123.5, "r²SCAN-D4": 110.5, "LC-ωPBE-D3(BJ)": 146.6, "ωB97M-V in C-PCM": 120.4}, "energy_without_thermal_terms_by_ωB97M-V_kJ_per_mol": 48.7, "centre": "Si2", "centre's_charge": 1.95, "centre's_neighbours": [{"atoms": "Si2–C5", "group": "CH(Si)(Si), which leaves", "length_ang": 2.85, "bond_order": 0.13, "charge": -1.38}, {"atoms": "Si2–O1", "group": "OH", "length_ang": 1.638, "bond_order": 0.76, "charge": -0.91, "hydrogen_bonds_accepted": 0, "angle_from_the_leaving_atom": 75}, {"atoms": "Si2–O3", "group": "OH", "length_ang": 1.631, "bond_order": 0.76, "charge": -0.9, "hydrogen_bonds_accepted": 1, "angle_from_the_leaving_atom": 85}, {"atoms": "Si2–O4", "group": "OH", "length_ang": 1.651, "bond_order": 0.71, "charge": -0.87, "hydrogen_bonds_accepted": 1, "angle_from_the_leaving_atom": 82}, {"atoms": "Si2–F8", "group": "F", "length_ang": 1.632, "bond_order": 0.58, "charge": -0.61, "hydrogen_bonds_accepted": 0, "angle_from_the_leaving_atom": 175}], "other_changing_bonds": [{"atoms": "C5–H13", "length_ang": 2.139, "bond_order": 0.06}]}, {"point": "the products' complex", "molecules": "SiH₃O₃F + Si₂CH₈ + F⁻ + 3 H₂O", "free_energy_at_25_C_kJ_per_mol": {"ωB97M-V": -67.9, "PBE0-D3(BJ)": -66.6, "r²SCAN-D4": -83.3, "LC-ωPBE-D3(BJ)": -57.2, "ωB97M-V in C-PCM": -70.9}, "energy_without_thermal_terms_by_ωB97M-V_kJ_per_mol": -148.5, "centre": "Si2", "centre's_charge": 1.98, "centre's_neighbours": [{"atoms": "Si2–C5", "group": "CH₂(Si)(Si), which leaves", "length_ang": 4.268, "bond_order": 0, "charge": -1.07}, {"atoms": "Si2–O1", "group": "OH", "length_ang": 1.625, "bond_order": 0.77, "charge": -0.94, "hydrogen_bonds_accepted": 0}, {"atoms": "Si2–O3", "group": "OH", "length_ang": 1.618, "bond_order": 0.8, "charge": -0.96, "hydrogen_bonds_accepted": 0}, {"atoms": "Si2–O4", "group": "OH", "length_ang": 1.623, "bond_order": 0.78, "charge": -0.95, "hydrogen_bonds_accepted": 0}, {"atoms": "Si2–F8", "group": "F", "length_ang": 1.616, "bond_order": 0.61, "charge": -0.6, "hydrogen_bonds_accepted": 0}]}], "barrier": {"at_25_C_kJ_per_mol": {"ωB97M-V": 127.8, "PBE0-D3(BJ)": 123.5, "r²SCAN-D4": 110.5, "LC-ωPBE-D3(BJ)": 146.6, "ωB97M-V in C-PCM": 120.4}, "range_over_the_methods_kJ_per_mol": 36.1, "that_range_as_percent_of_ωB97M-V's_barrier": 28, "by_ωB97M-V_it_runs": "from the separate reactants to saddle 2", "its_parts_by_ωB97M-V_kJ_per_mol": {"energy_in_a_vacuum": -49.6, "the_continuum": 98.2, "zero_point_energy": 13.2, "thermal_enthalpy": -8.1, "minus_T_times_entropy": 73.9}, "the_same_rise_by_the_structures'_B3LYP-D4_kJ_per_mol": 142.6}, "rates": [{"celsius": 25, "barrier_by_ωB97M-V_kJ_per_mol": 127.8, "log10_of_the_rate_per_second_with_1_mol_per_L_of_etchant": {"ωB97M-V": -9.6, "PBE0-D3(BJ)": -8.8, "r²SCAN-D4": -6.6, "LC-ωPBE-D3(BJ)": -12.9, "ωB97M-V in C-PCM": -8.3}, "log10_of_the_dilute_rate_constant_from_the_separate_reactants_by_ωB97M-V_L_per_mol_s": -9.6}, {"celsius": 80, "barrier_by_ωB97M-V_kJ_per_mol": 140.8, "log10_of_the_rate_per_second_with_1_mol_per_L_of_etchant": {"ωB97M-V": -8.0, "PBE0-D3(BJ)": -7.3, "r²SCAN-D4": -5.4, "LC-ωPBE-D3(BJ)": -10.7, "ωB97M-V in C-PCM": -6.9}}], "net_reaction": {"about": "That bond's reaction with the neutral reagent, between separate molecules in the continuum with no explicit water, each at 1 mol/L but for water, which is pure. Against eight measured equilibria, ωB97M-V's net reactions are 28 kJ/mol (109%) too favourable for the four in which HF replaces a borate's OH, and 6 (47%) off on average for the rest. Against the NBS tables (Wagman et al., J. Phys. Chem. Ref. Data 11, Suppl. 2, 1982), ωB97M-V in SMD hydrates a lone HF 14 kJ/mol (43%) too weakly, and a water 4 kJ/mol (16%) too strongly, which by itself makes the side with HF too high.", "smiles": "F + O[Si](O)(O)C([SiH3])[SiH3] >> O[Si](O)(O)F + [SiH3]C[SiH3]", "free_energy_at_25_C_kJ_per_mol": {"ωB97M-V": -125.9, "PBE0-D3(BJ)": -119.3, "r²SCAN-D4": -133.1, "LC-ωPBE-D3(BJ)": -116.8, "CCSD(T)": -127.6, "ωB97M-V in C-PCM": -127.1}, "energy_without_thermal_terms_by_ωB97M-V_kJ_per_mol": -115.1}, "starts_in_the_search": 8529, "series": ["Si(OH)₃ bound to a bridging C, in which what changes is the group that leaves", "Si(OH)₃–CH(SiH₃)₂ with each etchant"], "structures_ang": {"the separate cluster": ["O 0.636 2.360 -0.881", "Si 0.464 0.722 -0.964", "O -0.865 0.333 -1.856", "O 1.863 0.175 -1.629", "C 0.238 -0.099 0.674", "Si 0.617 -1.944 0.668", "Si -1.447 0.244 1.442", "H -0.134 2.895 -0.636", "H -0.978 0.715 -2.740", "H 2.219 0.607 -2.421", "H 0.982 0.362 1.352", "H 0.137 -2.565 1.931", "H -0.074 -2.614 -0.463", "H 2.075 -2.188 0.551", "H -1.876 1.645 1.194", "H -1.386 0.020 2.908", "H -2.472 -0.667 0.872"], "the reactants' complex": ["O -1.710 0.219 -0.465", "Si -0.216 0.792 -0.087", "O 0.787 0.671 -1.387", "O 0.401 0.005 1.218", "C -0.340 2.584 0.375", "Si -1.920 3.016 1.297", "Si 1.172 3.222 1.291", "F 0.400 -2.618 1.391", "F -1.471 -3.689 0.559", "O 2.281 -3.094 -0.415", "O -1.701 -2.169 -1.721", "O 0.971 -1.844 -2.414", "H -1.766 -0.656 -0.938", "H 0.896 -0.215 -1.814", "H 0.377 -0.984 1.269", "H -0.380 3.151 -0.575", "H -1.826 4.388 1.866", "H -2.146 2.077 2.425", "H -3.099 2.974 0.397", "H 1.221 4.705 1.217", "H 1.114 2.839 2.726", "H 2.434 2.688 0.718", "H -0.623 -3.207 0.955", "H 1.629 -2.929 0.312", "H 3.081 -2.615 -0.151", "H -1.676 -2.793 -0.965", "H -0.776 -2.151 -2.059", "H 1.518 -2.338 -1.745", "H 1.366 -2.026 -3.280"], "saddle 1": ["O -0.385 -1.089 1.740", "Si 0.229 -1.438 0.229", "O -0.771 -2.198 -0.857", "O 1.061 -2.852 0.632", "C 1.581 -0.312 -0.396", "Si 1.341 1.527 -0.129", "Si 2.039 -0.693 -2.173", "F -1.086 0.255 -0.384", "F -0.103 -2.414 3.773", "O -1.825 0.932 2.775", "O -2.568 2.201 0.480", "O -1.799 0.754 -2.892", "H -0.916 -0.277 1.957", "H -1.420 -1.589 -1.238", "H 1.790 -2.750 1.259", "H 2.487 -0.589 0.176", "H 2.697 2.148 -0.044", "H 0.659 2.205 -1.258", "H 0.657 1.859 1.143", "H 3.194 0.144 -2.598", "H 2.425 -2.118 -2.340", "H 0.918 -0.407 -3.103", "H -0.206 -1.888 2.931", "H -1.219 1.474 3.303", "H -2.134 1.527 2.047", "H -2.108 3.034 0.300", "H -1.993 1.493 0.082", "H -1.493 0.573 -1.969", "H -1.052 0.486 -3.447"], "intermediate 1": ["O -0.955 0.014 1.213", "Si -0.003 -0.231 -0.160", "O -1.514 -0.657 -1.079", "O 0.268 1.052 -1.227", "C 0.816 -1.895 -0.484", "Si 0.428 -3.111 0.886", "Si 2.662 -1.778 -0.783", "F 1.370 0.297 0.806", "F -3.442 0.729 -1.183", "O 1.490 2.933 1.676", "O -1.783 2.963 -1.116", "O -1.326 2.795 1.657", "H -1.874 -0.274 1.117", "H -1.355 -1.005 -1.969", "H -1.008 2.370 -1.244", "H 0.376 -2.347 -1.390", "H 1.091 -4.420 0.631", "H 0.910 -2.617 2.201", "H -1.033 -3.359 0.991", "H 3.114 -2.962 -1.565", "H 3.034 -0.570 -1.564", "H 3.440 -1.773 0.483", "H -2.580 0.108 -1.138", "H 0.513 3.038 1.709", "H 1.084 1.539 -1.041", "H -1.546 2.999 0.720", "H -2.535 2.341 -1.181", "H 1.590 2.004 1.389", "H -1.230 1.818 1.645"], "saddle 2": ["O 2.494 1.349 0.490", "Si 0.902 1.580 0.181", "O 0.287 1.183 -1.277", "O -0.160 1.446 1.438", "C 1.154 -1.230 0.587", "Si 2.236 -2.066 -0.607", "Si 1.271 -1.653 2.344", "F 0.897 3.203 0.014", "F -3.206 -0.726 -0.128", "O -1.230 -0.887 -2.021", "O -2.792 1.537 0.522", "O -2.020 2.709 -1.800", "H 2.564 0.378 0.634", "H -0.156 0.311 -1.460", "H -0.084 0.646 1.987", "H 0.105 -1.263 0.251", "H 2.043 -3.540 -0.847", "H 3.675 -1.952 -0.206", "H 2.146 -1.478 -1.981", "H 0.816 -3.007 2.817", "H 0.436 -0.714 3.175", "H 2.665 -1.524 2.868", "H -1.159 2.235 -1.778", "H -0.875 -1.786 -2.073", "H -1.952 -0.935 -1.357", "H -3.037 0.262 0.173", "H -1.911 1.539 0.965", "H -2.632 2.023 -0.332", "H -2.477 2.361 -2.581"], "the products' complex": ["O 2.460 0.948 -0.431", "Si 2.531 -0.613 0.011", "O 2.561 -0.842 1.613", "O 1.416 -1.522 -0.741", "C -1.377 0.738 -1.041", "Si -0.491 1.605 -2.444", "Si -2.444 -0.718 -1.535", "F 3.959 -1.122 -0.550", "F 0.961 0.545 2.969", "O -0.395 -2.728 0.772", "O -1.225 -0.713 2.383", "O 0.991 2.457 1.223", "H 1.897 1.562 0.119", "H 1.933 -0.298 2.196", "H -0.402 -0.199 2.627", "H -2.018 1.477 -0.527", "H -1.479 2.096 -3.443", "H 0.282 2.777 -1.960", "H 0.438 0.682 -3.145", "H -3.111 -1.325 -0.355", "H -1.636 -1.768 -2.209", "H -3.504 -0.282 -2.484", "H 0.745 -2.007 -0.179", "H -0.718 -2.013 1.384", "H 0.011 -3.392 1.349", "H -1.758 -0.098 1.857", "H -0.630 0.393 -0.309", "H 0.915 1.781 1.954", "H 0.088 2.581 0.896"]}, "run_times": ["search by a learned potential (OrbMol-v2) plus a model of solvation (29 atoms): 925 s on 32 vCPUs (AMD EPYC).", "convergence of saddles, with the descents to their ends, by B3LYP-D4 in C-PCM water, in PySCF, 2 runs (29 atoms): 935 to 990 s each on 8 vCPUs (AMD EPYC, Intel Xeon).", "relaxation of the lowest candidates by B3LYP-D4 in C-PCM water, in PySCF, 4 runs (17 to 29 atoms): 155 to 685 s each on 8 vCPUs (AMD EPYC, Intel Xeon).", "vibrations by B3LYP-D4 in C-PCM water, in PySCF, 5 runs (29 atoms): 563 to 848 s each on 32 vCPUs (AMD EPYC, Intel Xeon).", "search by a learned potential (OrbMol-v2) plus a model of solvation, 3 runs (11 to 17 atoms): 22 to 333 s each on 16 vCPUs (AMD EPYC).", "vibrations by B3LYP-D4 in C-PCM water, in PySCF (17 atoms): 204 s on 16 vCPUs (AMD EPYC).", "relaxation of the lowest candidates by B3LYP-D4 in C-PCM water, in PySCF, 4 runs (2 to 12 atoms): 12 to 105 s each on 4 vCPUs (AMD EPYC).", "vibrations by B3LYP-D4 in C-PCM water, in PySCF, 4 runs (2 to 12 atoms): 7 to 189 s each on 4 vCPUs (AMD EPYC).", "search by a learned potential (OrbMol-v2) plus a model of solvation, 2 runs (2 to 8 atoms): 11 to 142 s each on 4 vCPUs (AMD EPYC).", "def2-TZVPD single points in PySCF, in four functionals in SMD water, and in ωB97M-V also in C-PCM and a vacuum, 5 runs (29 atoms): 534 to 573 s each on 8 vCPUs (AMD EPYC).", "def2-TZVPD single points in PySCF, in four functionals in SMD water, and in ωB97M-V also in C-PCM and a vacuum, 5 runs (2 to 17 atoms): 11 to 290 s each on 4 vCPUs (AMD EPYC, Intel Xeon)."]}